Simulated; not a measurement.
{"formula": "BaCa2Pd2", "space_group": "C2/m", "property": "relaxed structure and formation energy", "method": {"name": "r²SCAN", "program": "dft", "known_error": "On alloys and other crystals with few anions or none in our tests, it missed measured formation enthalpies by 0.05 eV per atom and volumes by 1.5% on average. Its competing phases and elements may have used any of our builds. Put on one zero, their energies agreed within 0.13 meV per atom in nine of ten, but about one magnetic run in fifty ended in another state."}, "notes": ["A learned potential took the relaxation's first steps, and DFT finished it. No distortion of lower symmetry was looked for, except any that an order of spins or orbitals brings, so the crystal may be unstable against one.", "The hull is built from a list of measured and predicted phases of these elements, in the same method. Most of those were relaxed by a learned potential and then loosely by DFT, which in a few left the potential's cell as it was.", "In our tests the cohesive energies of 22 transition metals missed by 0.4 eV per atom on average, and a compound carries its elements' errors in proportion.", "The states at the Fermi level are averaged over about 0.1 eV.", "The formation energy is relative to bcc Ba, fcc Ca and fcc Pd (ferromagnetic in r²SCAN, unlike the real metal; the moments lower that metal by about 10 meV per Pd atom)."], "structure": {"cell": {"a": 12.08, "b": 4.519, "c": 5.867, "beta": 104.57}, "sites": [["Ba", "2a", 0, 0, 0], ["Ca", "4i", 0.3351, 0, 0.3913], ["Pd", "4i", 0.2818, 0, 0.8745]], "relaxed_in": "r²SCAN", "before_relaxation": {"source": "a calculated one from the Alexandria database", "space_group": "C2/m", "cell": {"a": 12.095, "b": 4.56, "c": 5.876, "beta": 104.83}, "sites": [["Ba", "2a", 0, 0, 0], ["Ca", "4i", 0.3365, 0, 0.3937], ["Pd", "4i", 0.2815, 0, 0.8724]]}}, "values": {"formation_energy_eV_per_atom": -0.509, "energy_above_hull_meV_per_atom": 77, "cohesive_energy_eV_per_atom": 3.39, "band_gap_eV": 0.0, "states_at_fermi_level_per_eV_per_atom": 0.49, "unenhanced_sommerfeld_coefficient_mJ_per_K2_per_mol_of_atoms": 1.14, "density_g_per_cm3": 4.61, "volume_Å3_per_atom": 31.0, "magnetic_order": "none", "dimensions_of_bonding": 3, "is_polar": false, "nearest_neighbours_Å": {"Ca–Pd": 2.9, "Ba–Pd": 3.41}, "neighbours": {"Ba": "6 Pd (4 at 3.41 and 2 at 3.66 Å) and 10 Ca (4 at 4.08, 2 at 4.12 and 4 at 4.27 Å)", "Ca": "4 Pd (2 at 2.90, 1 at 2.94 and 1 at 3.06 Å), 3 Ca (2 at 3.50 and 1 at 3.87 Å) and 5 Ba (2 at 4.08, 1 at 4.12 and 2 at 4.27 Å)", "Pd": "4 Ca (2 at 2.90, 1 at 2.94 and 1 at 3.06 Å), 2 Pd at 2.90 Å and 3 Ba (2 at 3.41 and 1 at 3.66 Å)"}, "lowest_mixture_of_other_formulas": [{"formula": "Ca3Pd2", "space_group": "R-3", "share_of_atoms": 0.5, "formation_energy_eV_per_atom": -0.621, "structure_is_from": "the Materials Project"}, {"formula": "Ba2Ca3Pd4", "space_group": "P2_1/c", "share_of_atoms": 0.3, "formation_energy_eV_per_atom": -0.614, "structure_is_from": "Alexandria"}, {"formula": "Ba2Pd", "space_group": "R3m", "share_of_atoms": 0.2, "formation_energy_eV_per_atom": -0.452, "structure_is_from": "OQMD"}], "energy_above_that_mixture_meV_per_atom": 77}, "notes_on_the_results": {"notes": ["Another structure of this formula, one built by analogy with a form of Ca₂MgPd₂, in space group Immm, lies 47 meV per atom above the crystal.", "No lower state came from starting with parallel spins."]}, "run_times": {"relaxation_and_ground_state": ["The learned potential PET-MAD, first guess at the structure, which DFT may not use (5 atoms): 15 s on 4 vCPUs (Intel Xeon).", "r²SCAN single point, 5 runs (5 atoms): from 9 s (243 k-points, spin-polarised, light settings) to 12 s (675 k-points) on 4 vCPUs, summing to 55 s.", "r²SCAN relaxation (5 atoms, 288 k-points, 5 steps): 25 s on 16 vCPUs (Intel Xeon).", "r²SCAN single point with band energies (5 atoms, 315 k-points, bands at 396 k-points): 14 s on 16 vCPUs (Intel Xeon).", "Together these used 15 vCPU-minutes."]}}